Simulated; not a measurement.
{"formula": "Sc4Ru3Au", "space_group": "P4/mmm", "property": "optical response and colour of a metal", "method": {"name": "r²SCAN", "program": "dft", "known_error": "In our tests on 21 metals, its reflectance near 633 nm missed the measured one by 4 percentage points in the median, but by 19 to 28 in copper, TiN and AuAl₂, and in an earlier test by 38 in VN."}, "notes": ["The spectrum is that of independent particles, without local fields or spin–orbit coupling. The free electrons' damping isn't calculated, but taken as 0.1 eV. The transitions between bands are smeared by 0.1 eV, and their lifetimes, which would smooth peaks and dips, are left out.", "A reflectance is a flat surface's at normal incidence, and the colour is that of its mirror reflection in daylight. They and ε are means over polarisations. The film is free-standing and has that mean ε, and the sunlight is AM1.5G. The sphere is far smaller than the wavelength, and a value for a range is a mean over photon energy. The dip is the lowest clear local minimum from 390 to 750 nm, and its place is only rough.", "The lowest plasmon is taken as the first energy at which ε₁ rises through zero with an ε₂ under 2, or under 5 if that zero is sharp. The strongest peak of energy loss can lie far higher. Over 8 eV ε₁ often grazes zero, so the plasmon can be many eV wide, and another zero could have counted. Its energy hasn't been tested against measurement."], "structure": {"cell": {"a": 4.557, "c": 6.512}, "sites": [["Sc", "4i", 0, 0.5, 0.2387], ["Ru", "1a", 0, 0, 0], ["Ru", "1b", 0, 0, 0.5], ["Ru", "1c", 0.5, 0.5, 0], ["Au", "1d", 0.5, 0.5, 0.5]], "relaxed_in": "r²SCAN", "starting_structure": "a calculated one from the Alexandria database"}, "values": {"unscreened_plasma_energy_of_free_electrons_eV": 4.38, "least_unscreened_plasma_energy_over_polarisations_eV": 4.19, "polarisation_of_plasmon_and_onset": "along c", "lowest_plasmon_eV": 11.31, "interband_onset_eV": null, "reflectance_percent": {"450 nm": 38, "550 nm": 44, "633 nm": 54, "650 nm": 55}, "permittivity_at_633_nm": {"ε1": -3.5, "ε2": 14}, "dip_in_reflectance": {"wavelength_nm": 460, "reflectance_percent": 38}, "interband_ε2": {"0.5 eV": 96, "0.75 eV": 57, "1 eV": 39, "1.25 eV": 19, "1.5 eV": 14, "2 eV": 13, "3 eV": 13, "5 eV": 11}, "plasmonic_quality_−ε1/ε2_at_633_nm": 0.25, "colour_CIELAB": {"L*": 73, "a*": 6, "b*": 7, "C*": 9}, "sunlight_absorbed_by_an_opaque_piece_percent": 41, "daylight_through_a_10_nm_film_percent": 36, "width_of_hyperbolic_range_eV": 0.0, "absorption_of_a_small_sphere_in_water_um2_per_um3": {"400 to 700 nm": 17, "700 to 1350 nm": 6.2}, "mean_interband_ε2_from_800_to_2500_nm": 40}, "ground_state": {"method": "r²SCAN", "program": "dft", "energy_above_hull_meV_per_atom": 14, "magnetic_order": "none"}, "notes_on_the_results": {"notes": ["The free electrons' plasma energy is 4.38 eV (4.2 across c and 4.7 along c). The plasmon is given for light polarised along c, where the crystal conducts best. That polarisation's ε₁ first rises through zero at 2.28 eV, but with an ε₂ of 9.6 that is too damped to count as a plasmon. The lowest zero that is sharp, or has little loss, is the plasmon at 11.31 eV.", "Up to 8 eV, the mean ε₂ of the transitions between bands has a local peak of 18 at 4.0 eV. For light polarised along c, the ε₂ of the transitions between bands is already over 1 at 0.3 eV, the lowest energy that is looked at, so no onset is given. A clear window, in which it stays under 1 just above the plasmon, is looked for only where the plasmon lies under 5 eV.", "At 633 nm, depending on the polarisation, it reflects 53% across c and 55% along c, a contrast of 2 points.", "Between 0.5 and 5 eV, a small sphere of it in water absorbs with its most prominent peak at 2.25 eV, where its cross-section for each volume is 20 μm² per μm³ and ε is −0.39 + 9.7i for the polarisation that absorbs most. By 5 eV that cross-section has risen further, to 47. The sphere's plasmon needs ε₁ near −3.5 and a small ε₂.", "From 4.03 eV to 4.13 eV, ε₁ is negative for one polarisation and positive for another, and that is the widest of several such stretches. But to count as hyperbolic it has to be larger in size than ε₂ in both, and no such range is 0.05 eV wide. Within that stretch it comes nearest at 4.08 eV, where ε is −1.0 + 19i across c and 0.95 + 18i along c."]}, "run_times": {"this_property": ["r²SCAN single point with independent-particle optics (8 atoms, 490 k-points, 245-point k-mesh for the optics, 133 bands, k·p interpolation between the k-points): 77 s on 4 vCPUs (AMD EPYC)."]}}